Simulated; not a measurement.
{"formula": "Cs3MgZn2F9", "space_group": "P-3m1", "property": "effective masses", "method": {"name": "r²SCAN without spin–orbit coupling or phonons, as the bare bands' conductivity masses, averaged over each edge's carriers at 300 K", "program": "The DFT code and BoltzTraP2 26.3.1", "known_error": "We have no test on bands as narrow as its holes', whose masses depend strongly on the functional, and whose real carriers often hop as small polarons, while in our tests the electrons' masses of 12 semiconductors were 8% off HSE06's."}, "notes": ["A carrier's mass is the harmonic mean over directions.", "The distance to the next band is the least at one k-point, among the states within 0.1 eV of the edge.", "The remaining notes are on the crystal's structure and ground state.", "The gap of a halide in r²SCAN is typically 25 to 35% too narrow, by our tests."], "caution": "Some of these results are doubtful; see the notes after them.", "values": {"electron_mass_mₑ": 0.5, "electron_masses_by_direction_mₑ": {"in the ab plane": 0.49, "along c": 0.54}, "electron_density_of_states_mass_mₑ": 0.5, "effective_density_of_conduction_states_at_300_K_per_cm3": 8.8e+18, "conduction_bottom_at": "Γ", "distance_to_the_next_conduction_band_eV": 2.6, "hole_mass_mₑ": 6.4, "hole_masses_by_direction_mₑ": {"in the ab plane": 5.7, "along c": 8.3}, "hole_density_of_states_mass_mₑ": 18, "effective_density_of_valence_states_at_300_K_per_cm3": 1.9e+21, "valence_top_at": "A", "distance_to_the_next_valence_band_eV": 0.0}, "structure": {"cell": {"a": 5.951, "c": 7.29}, "sites": [["Cs", "1a", 0, 0, 0], ["Cs", "2d", "1/3", "2/3", 0.3313], ["Mg", "1b", 0, 0, 0.5], ["Zn", "2d", "1/3", "2/3", 0.8301], ["F", "3e", 0.5, 0, 0], ["F", "6i", 0.1654, 0.8346, 0.6645]], "relaxed_in": "r²SCAN", "starting_structure": "a calculated one from the Alexandria database"}, "ground_state": {"method": "r²SCAN", "program": "dft", "energy_above_hull_meV_per_atom": 45, "magnetic_order": "none"}, "notes_on_the_results": {"notes": ["Two bands meet at the valence top, to within 5 meV.", "HSE06 puts the valence top at K, so the holes' masses may differ from these."]}, "run_times": {"this_property": ["r²SCAN single point with band energies, 2 runs (15 atoms, 4×4×4 k-mesh): 7 s (bands at 1 k-point) and 10 s (bands at 38 k-points) on 4 vCPUs (Intel Xeon).", "r²SCAN single point with band energies, 4 runs (15 atoms, 4×4×4 k-mesh): from 10 s (bands at 232 k-points) to 16 s (bands at 320 k-points) on 16 vCPUs (Intel Xeon), summing to 53 s.", "BoltzTraP2, band interpolation and Boltzmann transport (15 atoms, 10 bands, 482 irreducible k-points): 9 s on 4 vCPUs (Intel Xeon).", "Together these used 16 vCPU-minutes."]}}